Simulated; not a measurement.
{"formula": "C4H5LiO2", "space_group": "C2/c", "property": "Seebeck coefficient against doping and temperature", "of": {"carriers": "electrons"}, "method": {"name": "Boltzmann equation at a constant relaxation time, on r²SCAN's bands with spin–orbit coupling and without rVV10", "program": "The DFT code and BoltzTraP2 26.3.1", "known_error": "In our only tests with gaps over 1 eV in r²SCAN, on three oxides and TiCoSb, whose gaps reach 2.2 eV, it fell short of all 14 measured coefficients, typically by a third. Our checks add no k-points between the lines that a note describes, so a value can occasionally be off by several times what they show, above all where many bands cross near an edge, as in a supercell."}, "notes": ["Each mass is that of one parabolic band with as many electrons and the same conductivity or Seebeck coefficient.", "The values without an axis are for grains of all orientations side by side. In so low a symmetry the axes are the conductivity's principal ones, which are found anew at each doping and temperature.", "While one sign of carrier conducts, the coefficient depends on how the relaxation time changes with energy, and not on its length. The second set of values has scattering in proportion to the density of states, which in doped crystals missed measurements by more, nearly always falling short, and sometimes had the wrong sign.", "The highest power factor is sought among the dopings of 10¹⁷ to 10²¹ per cm³ that give the coefficient the carriers' own sign, and leave the Fermi level within 0.5 eV of the gap.", "Doping only moves the Fermi level in the static crystal's bands, which is crude at 10²¹ per cm³. Phonon drag and polarons are left out, and whether the crystal can be so doped or so heated isn't calculated.", "The remaining notes are on the crystal's structure and ground state.", "The gap in r²SCAN+rVV10 is typically 20 to 30% too narrow, by our tests."], "caution": "Some of these results are doubtful; see the notes after them.", "structure": {"cell": {"a": 21.005, "b": 5.039, "c": 8.522, "beta": 104.27}, "sites": [["Li", "8f", 0.2459, 0.1477, 0.1474], ["H", "8f", 0.0055, 0.2856, 0.1081], ["H", "8f", 0.0564, 0.0002, 0.1263], ["H", "8f", 0.0678, 0.2726, 0.0041], ["H", "8f", 0.1079, 0.4445, 0.7551], ["H", "8f", 0.1359, -0.0057, 0.3925], ["C", "8f", 0.0557, 0.2162, 0.1173], ["C", "8f", 0.1025, 0.3406, 0.2569], ["C", "8f", 0.1386, 0.2088, 0.3841], ["C", "8f", 0.1839, 0.3442, 0.5214], ["O", "8f", 0.1966, 0.4125, 0.0088], ["O", "8f", 0.2082, 0.2066, 0.6466]], "relaxed_in": "r²SCAN+rVV10", "starting_structure": "a measured one from the Crystallography Open Database"}, "values": {"net_doping_per_cm3": [1e+18, 1e+19, 1e+20, 1e+21], "seebeck_coefficient_microvolt_per_K": {"300 K": [-748, -549, -351, -153], "600 K": [-782, -583, -384, -181], "900 K": [-794, -596, -397, -193]}, "seebeck_coefficient_with_scattering_by_density_of_states_microvolt_per_K": {"300 K": [-742, -543, -345, -148], "600 K": [-787, -589, -390, -189], "900 K": [-803, -604, -406, -203]}, "seebeck_coefficient_by_axis_microvolt_per_K": {"best conducting": {"300 K": [null, null, null, null], "600 K": [null, null, null, null], "900 K": [null, null, null, null]}, "second": {"300 K": [-751, -552, -354, -157], "600 K": [-788, -590, -391, -189], "900 K": [-799, -601, -402, -198]}, "third": {"300 K": [-766, -568, -369, -170], "600 K": [-798, -600, -401, -198], "900 K": [-812, -614, -415, -212]}}, "conductivity_over_relaxation_time_1e18_per_ohm_m_s": {"300 K": [0.0041, 0.041, 0.41, 3.7], "600 K": [0.003, 0.03, 0.29, 2.7], "900 K": [0.0022, 0.022, 0.22, 2.0]}, "conductivity_over_relaxation_time_by_axis_1e18_per_ohm_m_s": {"best conducting": {"300 K": [null, null, null, null], "600 K": [null, null, null, null], "900 K": [null, null, null, null]}, "second": {"300 K": [0.004, 0.04, 0.4, 3.6], "600 K": [0.003, 0.03, 0.3, 2.8], "900 K": [0.0023, 0.023, 0.23, 2.1]}, "third": {"300 K": [0.0011, 0.011, 0.11, 1.1], "600 K": [0.00091, 0.0091, 0.091, 0.87], "900 K": [0.00074, 0.0074, 0.074, 0.7]}}, "fermi_level_above_the_conduction_band_bottom_eV": {"300 K": [-0.18, -0.12, -0.06, 0.01], "600 K": [-0.4, -0.28, -0.16, -0.03], "900 K": [-0.63, -0.45, -0.27, -0.08]}, "conductivity_mass_in_electron_masses": {"300 K": [6.8, 6.8, 6.9, 7.6], "600 K": [9.5, 9.5, 9.6, 10], "900 K": [13, 13, 13, 14]}, "seebeck_mass_in_electron_masses": {"300 K": [7.2, 7.2, 7.1, 6.3], "600 K": [4.7, 4.7, 4.6, 4.1], "900 K": [3.4, 3.4, 3.4, 3.0]}, "highest_power_factor_over_relaxation_time_1e10_W_per_m_K2_s": {"300 K": 9.1, "600 K": 9.0, "900 K": 7.6}, "doping_at_that_power_factor_per_cm3": {"300 K": 7e+20, "600 K": 8e+20, "900 K": 9e+20}, "seebeck_coefficient_at_that_power_factor_microvolt_per_K": {"300 K": -183, "600 K": -198, "900 K": -204}, "gap_of_these_bands_eV": 4.06}, "ground_state": {"method": "r²SCAN+rVV10", "program": "dft", "energy_above_hull_meV_per_atom": 129, "magnetic_order": "none"}, "notes_on_the_results": {"notes": ["The electrons are so heavy that they may hop rather than move in bands, which the calculation assumes.", "The bands have a gap of 4.06 eV, against a gap of 4.06 eV without spin–orbit coupling.", "Within 0.3 eV of their bottom, the conduction bands have minima at the zone-boundary point k = (0.5, 0.5, −0.5) (one valley), at a point near k = (0, 0.5, 0) (2 valleys, 0.04 eV higher) and at the zone-boundary point k = (0.5, 0.5, −0.5) (one valley, 0.28 eV higher). Here k is in the reciprocal axes of the conventional cell. Valleys with a barrier of under 15 meV between them count as one. Where two bands cross, the interpolation can make the crossing look like a valley.", "The sums count the calculated bands' states within 1.2 eV of the band edges, with BoltzTraP2's limit on the Fermi function's argument (fd._FD_XMAX) set to 60. For the second set, our script finds the mean squared velocity at each energy in bins of 0.005 meV, on up to eight randomly shifted k-meshes.", "BoltzTraP2 interpolated the bands from 474 k-points that symmetry leaves distinct, and misses further points near the edges by about 1 meV. The crystal's lattice planes lie up to 10.2 Å apart, so each k-point near a band edge was put on a line of 16 across the zone, at right angles to those planes. As a check, the sums were repeated with lines of half as many, and with a Fourier series that is smoother from one line to the next, each time with other random shifts. That changes the given tables of Seebeck coefficients and conductivities by 5% or less, with a coefficient's size taken as at least 86 μV/K and at most 500. Any that it changes by over 5%, or doesn't give, is null, as is an axis's coefficient wherever its conductivity is. So is any mass or power factor that rests on one, or itself changes by over 10%, or whose best doping isn't settled.", "The remaining notes are on the crystal's structure and ground state.", "Its volume ends 8% smaller than in the measured structure from which it began. The calculation leaves out thermal and zero-point expansion."]}, "run_times": {"this_property": ["r²SCAN single point, 2 runs (48 atoms): 9 s (24 k-points) and 14 s (96 k-points) on 16 vCPUs (AMD EPYC).", "r²SCAN single point with band energies, 3 runs (48 atoms, 24 k-points): from 9 s (bands at 26 k-points) to 16 s (bands at 61 k-points) on 16 vCPUs (AMD EPYC), summing to 39 s.", "r²SCAN+SOC single point with band energies, 2 runs (48 atoms, 24 k-points): 20 s (bands at 30 k-points) and 47 s (bands at 90 k-points) on 16 vCPUs (AMD EPYC).", "r²SCAN+SOC single point with band energies, 2 runs (48 atoms, 24 k-points, bands at 200 k-points): 4.4 to 6.2 min each on 16 vCPUs (Intel Xeon).", "BoltzTraP2, band interpolation and Boltzmann transport, 3 runs (48 atoms, 18 bands): from 14 s (242 irreducible k-points) to 17 s (474 irreducible k-points) on 4 vCPUs (AMD EPYC), summing to 46 s.", "BoltzTraP2, band interpolation and search for valleys (48 atoms, 18 bands, 80 irreducible k-points): 3 s on 4 vCPUs (Intel Xeon).", "Together these used 3.4 vCPU-hours."]}}